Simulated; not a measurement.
{"formula": "CsGa3(SeO3)2F6", "space_group": "P6_3mc", "property": "band gap", "method": {"name": "HSE06, without phonons or spin–orbit coupling, but for the values that name the coupling", "program": "dft"}, "notes": ["HSE06's band edges were sought on its k-mesh, at points where the ground state's bands lie at or near their edges, and where its own levels pointed to a narrower gap. So a place that symmetry doesn't fix is usually taken from those bands, and is only rough.", "Coordinates of k are in the reciprocal axes of the conventional cell."], "values": {"band_gap_eV": 6.97, "gap_type": "indirect", "valence_top_at": "K", "conduction_bottom_at": "near k = (0.5, 0, 0.33)", "least_direct_gap_eV": 7.02, "least_direct_gap_at": "M", "band_gap_with_spin_orbit_eV": 6.95}, "structure": {"cell": {"a": 7.209, "c": 11.925}, "sites": [["Cs", "2b", "1/3", "2/3", 0.0001], ["Ga", "6c", 0.1663, 0.8337, 0.3061], ["Se", "2a", 0, 0, 0.094], ["Se", "2b", "1/3", "2/3", 0.5197], ["O", "6c", 0.1239, 0.8761, 0.1544], ["O", "6c", 0.2094, 0.7906, 0.4602], ["F", "6c", 0.1269, 0.8731, 0.8456], ["F", "6c", 0.4598, 0.5402, 0.2705]], "relaxed_in": "r²SCAN", "starting_structure": "a measured one from the Crystallography Open Database"}, "ground_state": {"method": "r²SCAN", "program": "dft", "energy_above_hull_meV_per_atom": 0, "band_gap_eV": 5.86, "magnetic_order": "none"}, "notes_on_the_results": {"notes": ["The gap with spin–orbit coupling is HSE06's, less the 0.02 eV that the coupling takes from the gap in r²SCAN on this structure."], "on_the_method": {"known_error": "In our tests on 19 crystals other than halides to which it gave over 6 eV, HSE06 missed the measured gap, mostly an edge of absorption, by 0.65 eV on average, and was usually too narrow."}}, "run_times": {"this_property": ["HSE06 single point with band energies (36 atoms, 18 k-points, bands at 4 k-points): 84 s on 16 vCPUs (AMD EPYC).", "r²SCAN+SOC single point with band energies (36 atoms, 32 k-points, with a search for the band edges over many further k-points): 2.1 min on 16 vCPUs (AMD EPYC).", "Together these used 56 vCPU-minutes.", "Of these, the runs added for a study of the band edges with spin–orbit coupling (methods run: r²SCAN+SOC) used 34 vCPU-minutes.", "A calculation may also rest on runs that weren't added for it."]}}